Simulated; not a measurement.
{"formula": "YSi2", "space_group": "P6/mmm", "property": "surface energy and work function", "of": {"face": "(0 0 0 1)", "termination": "half a plane of Si, with Y at 2.00 Å beneath it as cut"}, "method": {"name": "r²SCAN on a slab", "program": "dft", "known_error": "In our r²SCAN tests, work functions were 0.2 eV too low on average and up to 0.7 (37 faces of 16 crystals), and five elements' mean surface energies within 21% of measurement; compounds' are untested."}, "notes": ["The surface stress is rough: in our test on one face of a metal, it went from 0.8 to 1.9 N/m with the mesh and the thickness.", "The cut leaves half of one plane on each side, and a face that ends in a whole plane can have very different values.", "The cut breaks 41.9 Y–Si (3.08 Å) and 7.0 Si–Si (2.35 Å) bonds per nm², for the two new faces together.", "The slab is bare and stoichiometric. A learned potential (PET-OMat) chose its cut and starting positions, from which r²SCAN relaxed it. A reconstruction may have been missed, and no other thickness was tried.", "The remaining notes are on the crystal's structure and ground state.", "A real form can lie above another if it is made at high pressure or temperature. DFT can also misrank two forms, as r²SCAN puts rutile above anatase, and hcp Co above bcc."], "structure": {"cell": {"a": 4.066, "c": 4.002}, "sites": [["Y", "1a", 0, 0, 0], ["Si", "2d", "1/3", "2/3", 0.5]], "relaxed_in": "r²SCAN", "starting_structure": "a calculated one from the Materials Project", "slab": {"atoms": 24, "thickness_A": 16.0, "surface_cell": {"a": 4.07, "b": 7.04, "gamma": 90.0}}}, "values": {"surface_energy_J_per_m2": 1.17, "work_function_eV": 4.83, "tensile_surface_stress_averaged_over_directions_N_per_m": 1.6, "outer_atoms_move_out_from_slab_middle_A": {"Si": -0.17}}, "measured": ["Measured on YSi2 (phase not stated): work function 3.26 eV.", "Measured on YSi2 (phase not stated): work function 3 eV."], "ground_state": {"method": "r²SCAN", "program": "dft", "energy_above_hull_meV_per_atom": 96, "magnetic_order": "none"}, "notes_on_the_results": {"notes": ["Another cut of this face gives 1.37 J/m², as the mean of its two sides.", "The remaining notes are on the crystal's structure and ground state.", "Another structure of this formula, one from the Materials Project in space group I4_1/amd, lies 17 meV per atom below the crystal."]}, "run_times": {"this_property": ["The learned potential PET-OMat, first guess at the structure, which DFT may not use (3 atoms): 7 s on 4 vCPUs (Intel Xeon).", "The learned potential PET-OMat, screening and relaxations of candidate slabs, 3 runs (at most 112 atoms): from 21 s (1 face) to 2.8 min (12 faces) on 16 vCPUs (AMD EPYC), summing to 3.5 min.", "r²SCAN relaxation in a fixed cell (18 atoms, 81 k-points, cell with vacuum, 4 steps): 3 s on one H100 GPU.", "r²SCAN relaxation in a fixed cell, 3 runs (cell with vacuum): from 8 s (12 atoms, 81 k-points, 4 steps) to 17 s (24 atoms, 54 k-points, 4 steps) on 16 vCPUs (AMD EPYC), summing to 34 s.", "r²SCAN single point, 4 runs: from 8 s (6 atoms, 1,904 k-points) to 18 s (24 atoms, 112 k-points, cell with vacuum) on 16 vCPUs (AMD EPYC), summing to 51 s.", "r²SCAN single point, 4 runs: from 6 s (3 atoms, 3,332 k-points) to 41 s (3 atoms, 4,900 k-points) on 4 vCPUs, summing to 82 s.", "Together these used 85 vCPU-minutes and 3 s of an H100.", "These runs were for 4 cuts of its faces together."]}}